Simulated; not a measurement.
{"material": "amorphous Sc₀.₉La₀.₁O₀.₉₁N₀.₃₉ on GaN", "family": "amorphous insulators on GaN and silicon carbide", "design": {"channel": "GaN", "host": "Sc", "guest": "La", "share": 0.1, "nitrogen": 0.3}, "what": "one periodic stack of amorphous Sc₀.₉La₀.₁O₀.₉₁N₀.₃₉ and GaN(0001), with two interfaces", "formula": "Ga120La5Sc45H18N142O51", "method": "Quenched from the melt with the learned potential PET-MAD, and partly relaxed in r²SCAN with the channel's inner planes held. The barriers use this stack's line-up, HSE06 edges for the channel, and dielectric-dependent PBE0 edges for the vibrating glass. The channel is two mirrored halves, whose backs are capped with hydrogen and face each other across a gap.", "check_against_measurements": {"summary": "Barriers for holes were compared with 18 photoemission values from three groups, mostly of simple oxides on GaN. A change of insulator within one group's values was 0.63 eV off, against 1.03 eV for predicting no change, but among the metal oxides alone it was hardly better than predicting no change. Barriers for electrons failed the same check (1.6 eV off, no better than no change), and oxynitrides, the interface's own dipole and the other properties are unchecked.", "properties": {"barrier for holes": {"bar": "missed, with an error in a change of 0.63 eV, where 0.5 was allowed and predicting no change gives 1.03", "least_change_taken_as_resolved": "0.65 eV"}}, "failed": {"barrier for electrons": "an error in a change of 1.63 eV, against a bar of 0.50 and 1.60 for predicting no change"}}, "known_limit": "Against 12 measured cases on GaN and SiC, ten of this method's conduction edges were within about 0.8 eV, as often high as low. MgO's was about 3 eV too low, and that of an oxide of Al and Ti 1.5 eV too high. So a change in the barrier for electrons between insulators was no better than predicting none.", "caveats": ["By our own rule, a cell is partly crystallised if its cations' strongest Bragg peak is over half a perfect crystal's. Glassy ones have 0.15 to 0.4 of it, and some lie between.", "The hybrid's gaps of these glasses can miss those of real films by about 2 eV either way. Silica's is 9.9 eV against a measured 8.9 (Afanas'ev and Stesmans, 2000), and MgO's barriers on GaN are 2.3 eV for holes and 0.1 for electrons, against a measured 1.2 and 2.8 (Supardan and colleagues, 2019)."], "quench_ps": 13.8, "partly_crystallised": false, "strongest_bragg_peak_of_the_cations": 0.239, "barriers_ev": {"electrons": 0.799, "holes": -0.092}, "r2scan_gap_at_one_k_point_ev": 1.903, "largest_force_left_ev_angstrom": 0.124, "structure_from_learned_potential": {"lattice_angstrom": [[9.567, 5.524, 0.0], [-9.567, 5.524, 0.0], [0.0, 0.0, 46.86]], "sites_fractional": [["Ga", 0.0072, 0.5084, 0.5988], ["Ga", 0.1698, 0.8547, 0.5987], ["Ga", 0.0194, 0.0062, 0.5987], ["Ga", 0.1736, 0.3396, 0.6007], ["Ga", 0.3373, 0.6744, 0.5999], ["Ga", 0.3242, 0.1583, 0.596], ["Ga", 0.5037, 0.506, 0.6002], ["Ga", 0.6722, 0.8383, 0.5993], ["Ga", 0.5098, 0.0054, 0.5989], ["Ga", 0.6722, 0.343, 0.5983], ["Ga", 0.8395, 0.6739, 0.5976], ["Ga", 0.8419, 0.1726, 0.5988], ["N", 0.1725, 0.6821, 0.587], ["N", 0.3439, 0.0044, 0.5843], ["N", 0.1708, 0.1768, 0.5831], ["N", 0.3373, 0.5074, 0.5858], ["N", 0.5053, 0.8381, 0.5851], ["N", 0.4968, 0.3325, 0.5869], ["N", 0.6705, 0.6698, 0.5852], ["N", 0.8451, 0.0046, 0.5869], ["N", 0.6737, 0.1741, 0.5854], ["N", 0.8389, 0.5068, 0.5847], ["N", 0.0011, 0.8362, 0.5829], ["N", 0.008, 0.341, 0.5853], ["Ga", 0.1678, 0.6689, 0.5441], ["Ga", 0.3349, 0.9999, 0.5426], ["Ga", 0.1664, 0.1683, 0.5423], ["Ga", 0.3335, 0.5006, 0.544], ["Ga", 0.5004, 0.8334, 0.5435], ["Ga", 0.4997, 0.3337, 0.5437], ["Ga", 0.6669, 0.667, 0.5435], ["Ga", 0.8351, 0.0004, 0.5441], ["Ga", 0.6676, 0.1675, 0.5435], ["Ga", 0.8345, 0.501, 0.5432], ["Ga", 0.9999, 0.8333, 0.5422], ["Ga", 0.0015, 0.3343, 0.5437], ["N", 0.0, 0.5, 0.5297], ["N", 0.1667, 0.8333, 0.5297], ["N", 0.0, 0.0, 0.5297], ["N", 0.1667, 0.3333, 0.5297], ["N", 0.3333, 0.6667, 0.5297], ["N", 0.3333, 0.1667, 0.5297], ["N", 0.5, 0.5, 0.5297], ["N", 0.6667, 0.8333, 0.5297], ["N", 0.5, 0.0, 0.5297], ["N", 0.6667, 0.3333, 0.5297], ["N", 0.8333, 0.6667, 0.5297], ["N", 0.8333, 0.1667, 0.5297], ["Ga", 0.0, 0.5, 0.4879], ["Ga", 0.1667, 0.8333, 0.4879], ["Ga", 0.0, 0.0, 0.4879], ["Ga", 0.1667, 0.3333, 0.4879], ["Ga", 0.3333, 0.6667, 0.4879], ["Ga", 0.3333, 0.1667, 0.4879], ["Ga", 0.5, 0.5, 0.4879], ["Ga", 0.6667, 0.8333, 0.4879], ["Ga", 0.5, 0.0, 0.4879], ["Ga", 0.6667, 0.3333, 0.4879], ["Ga", 0.8333, 0.6667, 0.4879], ["Ga", 0.8333, 0.1667, 0.4879], ["N", 0.1667, 0.6667, 0.4742], ["N", 0.3333, 1.0, 0.4742], ["N", 0.1667, 0.1667, 0.4742], ["N", 0.3333, 0.5, 0.4742], ["N", 0.5, 0.8333, 0.4742], ["N", 0.5, 0.3333, 0.4742], ["N", 0.6667, 0.6667, 0.4742], ["N", 0.8333, 1.0, 0.4742], ["N", 0.6667, 0.1667, 0.4742], ["N", 0.8333, 0.5, 0.4742], ["N", 0.0, 0.8333, 0.4742], ["N", 1.0, 0.3333, 0.4742], ["Ga", 0.1667, 0.6667, 0.4325], ["Ga", 0.3333, 1.0, 0.4325], ["Ga", 0.1667, 0.1667, 0.4325], ["Ga", 0.3333, 0.5, 0.4325], ["Ga", 0.5, 0.8333, 0.4325], ["Ga", 0.5, 0.3333, 0.4325], ["Ga", 0.6667, 0.6667, 0.4325], ["Ga", 0.8333, 1.0, 0.4325], ["Ga", 0.6667, 0.1667, 0.4325], ["Ga", 0.8333, 0.5, 0.4325], ["Ga", 0.0, 0.8333, 0.4325], ["Ga", 1.0, 0.3333, 0.4325], ["N", 0.0, 0.5, 0.4188], ["N", 0.1667, 0.8333, 0.4188], ["N", 0.0, 0.0, 0.4188], ["N", 0.1667, 0.3333, 0.4188], ["N", 0.3333, 0.6667, 0.4188], ["N", 0.3333, 0.1667, 0.4188], ["N", 0.5, 0.5, 0.4188], ["N", 0.6667, 0.8333, 0.4188], ["N", 0.5, 0.0, 0.4188], ["N", 0.6667, 0.3333, 0.4188], ["N", 0.8333, 0.6667, 0.4188], ["N", 0.8333, 0.1667, 0.4188], ["Ga", 0.0, 0.5, 0.3771], ["Ga", 0.1667, 0.8333, 0.3771], ["Ga", 0.0, 0.0, 0.3771], ["Ga", 0.1667, 0.3333, 0.3771], ["Ga", 0.3333, 0.6667, 0.3771], ["Ga", 0.3333, 0.1667, 0.3771], ["Ga", 0.5, 0.5, 0.3771], ["Ga", 0.6667, 0.8333, 0.3771], ["Ga", 0.5, 0.0, 0.3771], ["Ga", 0.6667, 0.3333, 0.3771], ["Ga", 0.8333, 0.6667, 0.3771], ["Ga", 0.8333, 0.1667, 0.3771], ["N", 0.1667, 0.6667, 0.3634], ["N", 0.3333, 1.0, 0.3634], ["N", 0.1667, 0.1667, 0.3634], ["N", 0.3333, 0.5, 0.3634], ["N", 0.5, 0.8333, 0.3634], ["N", 0.5, 0.3333, 0.3634], ["N", 0.6667, 0.6667, 0.3634], ["N", 0.8333, 1.0, 0.3634], ["N", 0.6667, 0.1667, 0.3634], ["N", 0.8333, 0.5, 0.3634], ["N", 0.0, 0.8333, 0.3634], ["N", 1.0, 0.3333, 0.3634], ["H", 0.3333, 1.0, 0.3416], ["H", 0.1667, 0.1667, 0.3416], ["H", 0.3333, 0.5, 0.3416], ["H", 0.5, 0.8333, 0.3416], ["H", 0.6667, 0.6667, 0.3416], ["H", 0.6667, 0.1667, 0.3416], ["H", 0.8333, 0.5, 0.3416], ["H", 0.0, 0.8333, 0.3416], ["H", 1.0, 0.3333, 0.3416], ["Ga", 0.0115, 0.5104, 0.0011], ["Ga", 0.1649, 0.836, 0.0007], ["Ga", 0.9945, 0.0005, 0.9961], ["Ga", 0.1556, 0.3253, 0.001], ["Ga", 0.2995, 0.645, 0.0037], ["Ga", 0.3314, 0.1642, 0.9955], ["Ga", 0.4922, 0.5005, 0.9979], ["Ga", 0.6594, 0.8304, 0.0068], ["Ga", 0.4949, 0.9881, 0.9981], ["Ga", 0.6777, 0.3294, 0.9975], ["Ga", 0.823, 0.6586, 0.997], ["Ga", 0.8279, 0.1745, 0.0047], ["N", 0.1598, 0.6775, 0.0187], ["N", 0.3348, 0.0024, 0.0125], ["N", 0.1648, 0.1608, 0.0126], ["N", 0.3247, 0.4901, 0.0144], ["N", 0.4847, 0.8166, 0.0136], ["N", 0.504, 0.3347, 0.0091], ["N", 0.6618, 0.6636, 0.0133], ["N", 0.8273, 0.0023, 0.0127], ["N", 0.6549, 0.1567, 0.015], ["N", 0.8358, 0.5016, 0.0131], ["N", 0.9905, 0.8302, 0.0117], ["N", 0.9946, 0.3343, 0.0158], ["Ga", 0.1654, 0.6682, 0.0582], ["Ga", 0.3333, 0.0007, 0.0545], ["Ga", 0.1672, 0.1651, 0.0544], ["Ga", 0.3329, 0.4982, 0.0558], ["Ga", 0.4966, 0.8322, 0.0561], ["Ga", 0.5002, 0.3324, 0.0534], ["Ga", 0.6667, 0.6642, 0.0558], ["Ga", 0.8353, 0.0015, 0.056], ["Ga", 0.6641, 0.1658, 0.0561], ["Ga", 0.8341, 0.5006, 0.0547], ["Ga", 0.9987, 0.8323, 0.054], ["Ga", 0.0006, 0.3346, 0.0568], ["N", 0.0, 0.5, 0.0691], ["N", 0.1667, 0.8333, 0.0691], ["N", 0.0, 0.0, 0.0691], ["N", 0.1667, 0.3333, 0.0691], ["N", 0.3333, 0.6667, 0.0691], ["N", 0.3333, 0.1667, 0.0691], ["N", 0.5, 0.5, 0.0691], ["N", 0.6667, 0.8333, 0.0691], ["N", 0.5, 0.0, 0.0691], ["N", 0.6667, 0.3333, 0.0691], ["N", 0.8333, 0.6667, 0.0691], ["N", 0.8333, 0.1667, 0.0691], ["Ga", 0.0, 0.5, 0.1108], ["Ga", 0.1667, 0.8333, 0.1108], ["Ga", 0.0, 0.0, 0.1108], ["Ga", 0.1667, 0.3333, 0.1108], ["Ga", 0.3333, 0.6667, 0.1108], ["Ga", 0.3333, 0.1667, 0.1108], ["Ga", 0.5, 0.5, 0.1108], ["Ga", 0.6667, 0.8333, 0.1108], ["Ga", 0.5, 0.0, 0.1108], ["Ga", 0.6667, 0.3333, 0.1108], ["Ga", 0.8333, 0.6667, 0.1108], ["Ga", 0.8333, 0.1667, 0.1108], ["N", 0.1667, 0.6667, 0.1245], ["N", 0.3333, 1.0, 0.1245], ["N", 0.1667, 0.1667, 0.1245], ["N", 0.3333, 0.5, 0.1245], ["N", 0.5, 0.8333, 0.1245], ["N", 0.5, 0.3333, 0.1245], ["N", 0.6667, 0.6667, 0.1245], ["N", 0.8333, 1.0, 0.1245], ["N", 0.6667, 0.1667, 0.1245], ["N", 0.8333, 0.5, 0.1245], ["N", 0.0, 0.8333, 0.1245], ["N", 1.0, 0.3333, 0.1245], ["Ga", 0.1667, 0.6667, 0.1663], ["Ga", 0.3333, 1.0, 0.1663], ["Ga", 0.1667, 0.1667, 0.1663], ["Ga", 0.3333, 0.5, 0.1663], ["Ga", 0.5, 0.8333, 0.1663], ["Ga", 0.5, 0.3333, 0.1663], ["Ga", 0.6667, 0.6667, 0.1663], ["Ga", 0.8333, 1.0, 0.1663], ["Ga", 0.6667, 0.1667, 0.1663], ["Ga", 0.8333, 0.5, 0.1663], ["Ga", 0.0, 0.8333, 0.1663], ["Ga", 1.0, 0.3333, 0.1663], ["N", 0.0, 0.5, 0.1799], ["N", 0.1667, 0.8333, 0.1799], ["N", 0.0, 0.0, 0.1799], ["N", 0.1667, 0.3333, 0.1799], ["N", 0.3333, 0.6667, 0.1799], ["N", 0.3333, 0.1667, 0.1799], ["N", 0.5, 0.5, 0.1799], ["N", 0.6667, 0.8333, 0.1799], ["N", 0.5, 0.0, 0.1799], ["N", 0.6667, 0.3333, 0.1799], ["N", 0.8333, 0.6667, 0.1799], ["N", 0.8333, 0.1667, 0.1799], ["Ga", 0.0, 0.5, 0.2217], ["Ga", 0.1667, 0.8333, 0.2217], ["Ga", 0.0, 0.0, 0.2217], ["Ga", 0.1667, 0.3333, 0.2217], ["Ga", 0.3333, 0.6667, 0.2217], ["Ga", 0.3333, 0.1667, 0.2217], ["Ga", 0.5, 0.5, 0.2217], ["Ga", 0.6667, 0.8333, 0.2217], ["Ga", 0.5, 0.0, 0.2217], ["Ga", 0.6667, 0.3333, 0.2217], ["Ga", 0.8333, 0.6667, 0.2217], ["Ga", 0.8333, 0.1667, 0.2217], ["N", 0.1667, 0.6667, 0.2354], ["N", 0.3333, 1.0, 0.2354], ["N", 0.1667, 0.1667, 0.2354], ["N", 0.3333, 0.5, 0.2354], ["N", 0.5, 0.8333, 0.2354], ["N", 0.5, 0.3333, 0.2354], ["N", 0.6667, 0.6667, 0.2354], ["N", 0.8333, 1.0, 0.2354], ["N", 0.6667, 0.1667, 0.2354], ["N", 0.8333, 0.5, 0.2354], ["N", 0.0, 0.8333, 0.2354], ["N", 1.0, 0.3333, 0.2354], ["H", 0.3333, 1.0, 0.2571], ["H", 0.1667, 0.1667, 0.2571], ["H", 0.3333, 0.5, 0.2571], ["H", 0.5, 0.8333, 0.2571], ["H", 0.6667, 0.6667, 0.2571], ["H", 0.6667, 0.1667, 0.2571], ["H", 0.8333, 0.5, 0.2571], ["H", 0.0, 0.8333, 0.2571], ["H", 1.0, 0.3333, 0.2571], ["O", 0.8423, 0.1875, 0.6381], ["Sc", 0.6779, 0.2014, 0.6555], ["O", 0.4061, 0.8511, 0.6993], ["Sc", 0.0107, 0.3397, 0.6577], ["N", 0.1578, 0.5556, 0.971], ["N", 0.1391, 0.4454, 0.8508], ["Sc", 0.024, 0.8735, 0.6649], ["Sc", 0.6789, 0.1342, 0.9373], ["N", 0.6971, 0.9789, 0.7232], ["Sc", 0.2357, 0.1845, 0.6585], ["Sc", 0.8698, 0.5368, 0.6608], ["N", 0.7948, 0.6346, 0.9555], ["Sc", 0.6663, 0.5828, 0.7896], ["Sc", 0.2357, 0.0632, 0.822], ["N", 0.1732, 0.4299, 0.9121], ["Sc", 0.5512, 0.0607, 0.7199], ["O", 0.5876, 0.2787, 0.8521], ["Sc", 0.4869, 0.2433, 0.8894], ["Sc", 0.1168, 0.5986, 0.7706], ["Sc", 0.18, 0.2747, 0.8482], ["N", 0.1594, 0.0034, 0.6293], ["O", 0.2917, 0.2973, 0.7467], ["O", 0.5516, 0.1773, 0.6885], ["La", 0.5263, 0.9045, 0.8814], ["O", 0.4071, 0.0743, 0.8043], ["Sc", 0.9389, 0.9208, 0.7797], ["O", 0.0879, 0.273, 0.9647], ["N", 0.7138, 0.2377, 0.7408], ["O", 0.5186, 0.5251, 0.6393], ["Sc", 0.0904, 0.6966, 0.8934], ["O", 0.6928, 0.3682, 0.6377], ["Sc", 0.3367, 0.5443, 0.815], ["O", 0.4784, 0.5461, 0.96], ["Sc", 0.2083, 0.7021, 0.7079], ["O", 0.9408, 0.5235, 0.7994], ["O", 0.9733, 0.1829, 0.7502], ["O", 0.6572, 0.8323, 0.6382], ["O", 0.1564, 0.0379, 0.7759], ["O", 0.3078, 0.173, 0.8611], ["O", 0.0142, 0.508, 0.6381], ["O", 0.5322, 0.6825, 0.9017], ["O", 0.8686, 0.7286, 0.7911], ["O", 0.1403, 0.8027, 0.7386], ["O", 0.8739, 0.2084, 0.9198], ["O", 0.7822, 0.2424, 0.7969], ["Sc", 0.8951, 0.6684, 0.724], ["Sc", 0.4745, 0.3579, 0.8324], ["Sc", 0.3862, 0.2198, 0.7728], ["N", 0.7854, 0.9539, 0.7957], ["Sc", 0.585, 0.646, 0.8592], ["N", 0.9726, 0.9807, 0.9566], ["Sc", 0.6129, 0.167, 0.8204], ["O", 0.3577, 0.3523, 0.6865], ["La", 0.522, 0.7465, 0.7331], ["O", 0.2017, 0.4983, 0.6975], ["N", 0.1835, 0.3276, 0.6413], ["O", 0.0087, 0.1486, 0.8736], ["O", 0.8495, 0.3591, 0.6818], ["O", 0.0429, 0.717, 0.6864], ["O", 0.3223, 0.1442, 0.9551], ["O", 0.8549, 0.3458, 0.8556], ["Sc", 0.9011, 0.3194, 0.7194], ["Sc", 0.3549, 0.9887, 0.9394], ["O", 0.0581, 0.8645, 0.9053], ["O", 0.0337, 0.9296, 0.8303], ["Sc", 0.2925, 0.5573, 0.8781], ["O", 0.7166, 0.5317, 0.7498], ["N", 0.5207, 0.644, 0.79], ["O", 0.867, 0.6997, 0.6374], ["O", 0.4582, 0.7284, 0.8434], ["La", 0.1132, 0.1603, 0.9274], ["Sc", 0.6896, 0.6912, 0.662], ["Sc", 0.7747, 0.3945, 0.7692], ["O", 0.5319, 0.938, 0.7741], ["Sc", 0.1618, 0.9904, 0.7316], ["N", 0.518, 0.0988, 0.9076], ["N", 0.3948, 0.4641, 0.8538], ["O", 0.1715, 0.8366, 0.9605], ["Sc", 0.5785, 0.8432, 0.8058], ["N", 0.5071, 0.9624, 0.9586], ["O", 0.5811, 0.3559, 0.7921], ["Sc", 0.8961, 0.0134, 0.708], ["N", 0.7681, 0.3114, 0.9631], ["O", 0.9608, 0.5095, 0.7396], ["Sc", 0.9849, 0.3791, 0.8189], ["O", 0.959, 0.5114, 0.9127], ["N", 0.6461, 0.4544, 0.9027], ["Sc", 0.9894, 0.8187, 0.9461], ["N", 0.2918, 0.2681, 0.8082], ["Sc", 0.3543, 0.5139, 0.6618], ["Sc", 0.7757, 0.4747, 0.8634], ["Sc", 0.7626, 0.0883, 0.7638], ["O", 0.8552, 0.8726, 0.6783], ["O", 0.3821, 0.0719, 0.7431], ["O", 0.0142, 0.2027, 0.8171], ["Sc", 0.3304, 0.9003, 0.7701], ["O", 0.9886, 0.2237, 0.6949], ["O", 0.9336, 0.8793, 0.7369], ["Sc", 0.7875, 0.465, 0.9344], ["N", 0.1302, 0.069, 0.6936], ["O", 0.5221, 0.6796, 0.6856], ["Sc", 0.9504, 0.8562, 0.8686], ["O", 0.6712, 0.5488, 0.8359], ["N", 0.7516, 0.5765, 0.6913], ["N", 0.2975, 0.7517, 0.8977], ["Sc", 0.0025, 0.7131, 0.8172], ["O", 0.3474, 0.6775, 0.6401], ["O", 0.7672, 0.8509, 0.8614], ["N", 0.16, 0.458, 0.7886], ["O", 0.3009, 0.709, 0.7486], ["O", 0.19, 0.7738, 0.7992], ["N", 0.9569, 0.676, 0.8603], ["La", 0.5711, 0.3805, 0.7078], ["Sc", 0.0244, 0.3921, 0.944], ["Sc", 0.6148, 0.5941, 0.9289], ["O", 0.5268, 0.0115, 0.6386], ["Sc", 0.5026, 0.8377, 0.66], ["O", 0.6467, 0.0215, 0.8388], ["Sc", 0.1903, 0.3067, 0.7109], ["Sc", 0.138, 0.2689, 0.7792], ["Sc", 0.9825, 0.3246, 0.8841], ["Sc", 0.848, 0.0375, 0.8358], ["La", 0.3466, 0.6579, 0.9404]]}, "structure_after_r2scan": {"lattice_angstrom": [[9.567, 5.524, 0.0], [-9.567, 5.524, 0.0], [0.0, 0.0, 46.86]], "sites_fractional": [["Ga", 0.0071, 0.5061, 0.599], ["Ga", 0.1691, 0.8539, 0.5995], ["Ga", 0.0192, 0.004, 0.5989], ["Ga", 0.1725, 0.3365, 0.6007], ["Ga", 0.3369, 0.6723, 0.5999], ["Ga", 0.3255, 0.1581, 0.5955], ["Ga", 0.5039, 0.5054, 0.6001], ["Ga", 0.6717, 0.8366, 0.5995], ["Ga", 0.5088, 0.0028, 0.5986], ["Ga", 0.6721, 0.3415, 0.5981], ["Ga", 0.8394, 0.6727, 0.5976], ["Ga", 0.842, 0.1712, 0.5991], ["N", 0.1721, 0.6807, 0.5872], ["N", 0.3431, 0.0027, 0.5842], ["N", 0.1704, 0.1742, 0.5831], ["N", 0.3366, 0.5052, 0.5858], ["N", 0.5049, 0.836, 0.5849], ["N", 0.4977, 0.3324, 0.5866], ["N", 0.6707, 0.6691, 0.5851], ["N", 0.8447, 0.0033, 0.587], ["N", 0.6736, 0.1724, 0.5854], ["N", 0.8393, 0.5056, 0.5847], ["N", 0.0011, 0.8347, 0.5828], ["N", 0.0075, 0.3391, 0.5853], ["Ga", 0.1677, 0.6691, 0.5445], ["Ga", 0.3347, 0.9994, 0.5427], ["Ga", 0.1662, 0.1681, 0.5423], ["Ga", 0.3333, 0.5003, 0.5442], ["Ga", 0.5003, 0.8331, 0.5436], ["Ga", 0.4997, 0.3338, 0.5438], ["Ga", 0.6671, 0.6671, 0.5437], ["Ga", 0.8351, 0.0002, 0.5444], ["Ga", 0.6677, 0.1673, 0.5437], ["Ga", 0.8347, 0.5011, 0.5433], ["Ga", 0.9999, 0.8332, 0.5423], ["Ga", 0.0015, 0.3341, 0.5438], ["N", 0.0, 0.5, 0.5297], ["N", 0.1667, 0.8333, 0.5297], ["N", 0.0, 0.0, 0.5297], ["N", 0.1667, 0.3333, 0.5297], ["N", 0.3333, 0.6667, 0.5297], ["N", 0.3333, 0.1667, 0.5297], ["N", 0.5, 0.5, 0.5297], ["N", 0.6667, 0.8333, 0.5297], ["N", 0.5, 0.0, 0.5297], ["N", 0.6667, 0.3333, 0.5297], ["N", 0.8333, 0.6667, 0.5297], ["N", 0.8333, 0.1667, 0.5297], ["Ga", 0.0, 0.5, 0.4879], ["Ga", 0.1667, 0.8333, 0.4879], ["Ga", 0.0, 0.0, 0.4879], ["Ga", 0.1667, 0.3333, 0.4879], ["Ga", 0.3333, 0.6667, 0.4879], ["Ga", 0.3333, 0.1667, 0.4879], ["Ga", 0.5, 0.5, 0.4879], ["Ga", 0.6667, 0.8333, 0.4879], ["Ga", 0.5, 0.0, 0.4879], ["Ga", 0.6667, 0.3333, 0.4879], ["Ga", 0.8333, 0.6667, 0.4879], ["Ga", 0.8333, 0.1667, 0.4879], ["N", 0.1667, 0.6667, 0.4742], ["N", 0.3333, 1.0, 0.4742], ["N", 0.1667, 0.1667, 0.4742], ["N", 0.3333, 0.5, 0.4742], ["N", 0.5, 0.8333, 0.4742], ["N", 0.5, 0.3333, 0.4742], ["N", 0.6667, 0.6667, 0.4742], ["N", 0.8333, 1.0, 0.4742], ["N", 0.6667, 0.1667, 0.4742], ["N", 0.8333, 0.5, 0.4742], ["N", 0.0, 0.8333, 0.4742], ["N", 1.0, 0.3333, 0.4742], ["Ga", 0.1667, 0.6667, 0.4325], ["Ga", 0.3333, 1.0, 0.4325], ["Ga", 0.1667, 0.1667, 0.4325], ["Ga", 0.3333, 0.5, 0.4325], ["Ga", 0.5, 0.8333, 0.4325], ["Ga", 0.5, 0.3333, 0.4325], ["Ga", 0.6667, 0.6667, 0.4325], ["Ga", 0.8333, 1.0, 0.4325], ["Ga", 0.6667, 0.1667, 0.4325], ["Ga", 0.8333, 0.5, 0.4325], ["Ga", 0.0, 0.8333, 0.4325], ["Ga", 1.0, 0.3333, 0.4325], ["N", 0.0, 0.5, 0.4188], ["N", 0.1667, 0.8333, 0.4188], ["N", 0.0, 0.0, 0.4188], ["N", 0.1667, 0.3333, 0.4188], ["N", 0.3333, 0.6667, 0.4188], ["N", 0.3333, 0.1667, 0.4188], ["N", 0.5, 0.5, 0.4188], ["N", 0.6667, 0.8333, 0.4188], ["N", 0.5, 0.0, 0.4188], ["N", 0.6667, 0.3333, 0.4188], ["N", 0.8333, 0.6667, 0.4188], ["N", 0.8333, 0.1667, 0.4188], ["Ga", 0.0, 0.5, 0.3771], ["Ga", 0.1667, 0.8333, 0.3771], ["Ga", 0.0, 0.0, 0.3771], ["Ga", 0.1667, 0.3333, 0.3771], ["Ga", 0.3333, 0.6667, 0.3771], ["Ga", 0.3333, 0.1667, 0.3771], ["Ga", 0.5, 0.5, 0.3771], ["Ga", 0.6667, 0.8333, 0.3771], ["Ga", 0.5, 0.0, 0.3771], ["Ga", 0.6667, 0.3333, 0.3771], ["Ga", 0.8333, 0.6667, 0.3771], ["Ga", 0.8333, 0.1667, 0.3771], ["N", 0.1667, 0.6667, 0.3634], ["N", 0.3333, 1.0, 0.3634], ["N", 0.1667, 0.1667, 0.3634], ["N", 0.3333, 0.5, 0.3634], ["N", 0.5, 0.8333, 0.3634], ["N", 0.5, 0.3333, 0.3634], ["N", 0.6667, 0.6667, 0.3634], ["N", 0.8333, 1.0, 0.3634], ["N", 0.6667, 0.1667, 0.3634], ["N", 0.8333, 0.5, 0.3634], ["N", 0.0, 0.8333, 0.3634], ["N", 1.0, 0.3333, 0.3634], ["H", 0.3333, 1.0, 0.3416], ["H", 0.1667, 0.1667, 0.3416], ["H", 0.3333, 0.5, 0.3416], ["H", 0.5, 0.8333, 0.3416], ["H", 0.6667, 0.6667, 0.3416], ["H", 0.6667, 0.1667, 0.3416], ["H", 0.8333, 0.5, 0.3416], ["H", 0.0, 0.8333, 0.3416], ["H", 1.0, 0.3333, 0.3416], ["Ga", 0.0125, 0.5075, 0.0008], ["Ga", 0.1653, 0.8336, 0.0007], ["Ga", 0.9933, 0.9979, 0.9958], ["Ga", 0.1543, 0.3228, 0.0008], ["Ga", 0.3015, 0.6442, 0.0031], ["Ga", 0.3317, 0.1622, 0.9956], ["Ga", 0.4926, 0.4985, 0.9981], ["Ga", 0.6606, 0.8308, 0.0059], ["Ga", 0.4962, 0.9875, 0.9988], ["Ga", 0.6776, 0.3262, 0.9981], ["Ga", 0.822, 0.655, 0.9969], ["Ga", 0.8268, 0.178, 0.0016], ["N", 0.1607, 0.6751, 0.0183], ["N", 0.3342, 0.0003, 0.0127], ["N", 0.165, 0.1588, 0.0125], ["N", 0.3249, 0.4881, 0.0142], ["N", 0.4853, 0.815, 0.0137], ["N", 0.504, 0.3329, 0.0093], ["N", 0.662, 0.6629, 0.013], ["N", 0.8278, 0.0041, 0.0119], ["N", 0.6549, 0.1554, 0.0156], ["N", 0.8363, 0.499, 0.013], ["N", 0.9906, 0.8276, 0.0116], ["N", 0.9945, 0.3327, 0.0157], ["Ga", 0.1655, 0.668, 0.0579], ["Ga", 0.3335, 0.0006, 0.0544], ["Ga", 0.1672, 0.1649, 0.0542], ["Ga", 0.3326, 0.4979, 0.0556], ["Ga", 0.4967, 0.8317, 0.0559], ["Ga", 0.5003, 0.3321, 0.0533], ["Ga", 0.6667, 0.6645, 0.0555], ["Ga", 0.8353, 0.0026, 0.0552], ["Ga", 0.6649, 0.1655, 0.0561], ["Ga", 0.8343, 0.5004, 0.0546], ["Ga", 0.9985, 0.832, 0.0539], ["Ga", 0.9998, 0.3338, 0.0564], ["N", 0.0, 0.5, 0.0691], ["N", 0.1667, 0.8333, 0.0691], ["N", 0.0, 0.0, 0.0691], ["N", 0.1667, 0.3333, 0.0691], ["N", 0.3333, 0.6667, 0.0691], ["N", 0.3333, 0.1667, 0.0691], ["N", 0.5, 0.5, 0.0691], ["N", 0.6667, 0.8333, 0.0691], ["N", 0.5, 0.0, 0.0691], ["N", 0.6667, 0.3333, 0.0691], ["N", 0.8333, 0.6667, 0.0691], ["N", 0.8333, 0.1667, 0.0691], ["Ga", 0.0, 0.5, 0.1108], ["Ga", 0.1667, 0.8333, 0.1108], ["Ga", 0.0, 0.0, 0.1108], ["Ga", 0.1667, 0.3333, 0.1108], ["Ga", 0.3333, 0.6667, 0.1108], ["Ga", 0.3333, 0.1667, 0.1108], ["Ga", 0.5, 0.5, 0.1108], ["Ga", 0.6667, 0.8333, 0.1108], ["Ga", 0.5, 0.0, 0.1108], ["Ga", 0.6667, 0.3333, 0.1108], ["Ga", 0.8333, 0.6667, 0.1108], ["Ga", 0.8333, 0.1667, 0.1108], ["N", 0.1667, 0.6667, 0.1245], ["N", 0.3333, 1.0, 0.1245], ["N", 0.1667, 0.1667, 0.1245], ["N", 0.3333, 0.5, 0.1245], ["N", 0.5, 0.8333, 0.1245], ["N", 0.5, 0.3333, 0.1245], ["N", 0.6667, 0.6667, 0.1245], ["N", 0.8333, 1.0, 0.1245], ["N", 0.6667, 0.1667, 0.1245], ["N", 0.8333, 0.5, 0.1245], ["N", 0.0, 0.8333, 0.1245], ["N", 1.0, 0.3333, 0.1245], ["Ga", 0.1667, 0.6667, 0.1663], ["Ga", 0.3333, 1.0, 0.1663], ["Ga", 0.1667, 0.1667, 0.1663], ["Ga", 0.3333, 0.5, 0.1663], ["Ga", 0.5, 0.8333, 0.1663], ["Ga", 0.5, 0.3333, 0.1663], ["Ga", 0.6667, 0.6667, 0.1663], ["Ga", 0.8333, 1.0, 0.1663], ["Ga", 0.6667, 0.1667, 0.1663], ["Ga", 0.8333, 0.5, 0.1663], ["Ga", 0.0, 0.8333, 0.1663], ["Ga", 1.0, 0.3333, 0.1663], ["N", 0.0, 0.5, 0.1799], ["N", 0.1667, 0.8333, 0.1799], ["N", 0.0, 0.0, 0.1799], ["N", 0.1667, 0.3333, 0.1799], ["N", 0.3333, 0.6667, 0.1799], ["N", 0.3333, 0.1667, 0.1799], ["N", 0.5, 0.5, 0.1799], ["N", 0.6667, 0.8333, 0.1799], ["N", 0.5, 0.0, 0.1799], ["N", 0.6667, 0.3333, 0.1799], ["N", 0.8333, 0.6667, 0.1799], ["N", 0.8333, 0.1667, 0.1799], ["Ga", 0.0, 0.5, 0.2217], ["Ga", 0.1667, 0.8333, 0.2217], ["Ga", 0.0, 0.0, 0.2217], ["Ga", 0.1667, 0.3333, 0.2217], ["Ga", 0.3333, 0.6667, 0.2217], ["Ga", 0.3333, 0.1667, 0.2217], ["Ga", 0.5, 0.5, 0.2217], ["Ga", 0.6667, 0.8333, 0.2217], ["Ga", 0.5, 0.0, 0.2217], ["Ga", 0.6667, 0.3333, 0.2217], ["Ga", 0.8333, 0.6667, 0.2217], ["Ga", 0.8333, 0.1667, 0.2217], ["N", 0.1667, 0.6667, 0.2354], ["N", 0.3333, 1.0, 0.2354], ["N", 0.1667, 0.1667, 0.2354], ["N", 0.3333, 0.5, 0.2354], ["N", 0.5, 0.8333, 0.2354], ["N", 0.5, 0.3333, 0.2354], ["N", 0.6667, 0.6667, 0.2354], ["N", 0.8333, 1.0, 0.2354], ["N", 0.6667, 0.1667, 0.2354], ["N", 0.8333, 0.5, 0.2354], ["N", 0.0, 0.8333, 0.2354], ["N", 1.0, 0.3333, 0.2354], ["H", 0.3333, 1.0, 0.2571], ["H", 0.1667, 0.1667, 0.2571], ["H", 0.3333, 0.5, 0.2571], ["H", 0.5, 0.8333, 0.2571], ["H", 0.6667, 0.6667, 0.2571], ["H", 0.6667, 0.1667, 0.2571], ["H", 0.8333, 0.5, 0.2571], ["H", 0.0, 0.8333, 0.2571], ["H", 1.0, 0.3333, 0.2571], ["O", 0.8437, 0.1853, 0.6383], ["Sc", 0.6768, 0.1966, 0.6551], ["O", 0.3994, 0.843, 0.699], ["Sc", 0.0122, 0.3362, 0.6589], ["N", 0.1587, 0.5498, 0.9708], ["N", 0.1405, 0.4208, 0.8494], ["Sc", 0.0212, 0.8694, 0.6657], ["Sc", 0.6782, 0.1244, 0.937], ["N", 0.6879, 0.967, 0.7229], ["Sc", 0.2392, 0.1795, 0.6582], ["Sc", 0.8705, 0.5353, 0.6607], ["N", 0.7955, 0.6249, 0.9554], ["Sc", 0.664, 0.5719, 0.7892], ["Sc", 0.228, 0.0455, 0.8202], ["N", 0.169, 0.4191, 0.9119], ["Sc", 0.5437, 0.0504, 0.72], ["O", 0.5904, 0.2631, 0.8518], ["Sc", 0.4867, 0.2297, 0.8886], ["Sc", 0.111, 0.581, 0.7716], ["Sc", 0.1785, 0.2515, 0.8487], ["N", 0.1581, 0.9981, 0.6292], ["O", 0.2782, 0.2712, 0.7457], ["O", 0.549, 0.1667, 0.688], ["La", 0.5227, 0.8855, 0.881], ["O", 0.4012, 0.0619, 0.8029], ["Sc", 0.9316, 0.9129, 0.7784], ["O", 0.0809, 0.2617, 0.9651], ["N", 0.7091, 0.2283, 0.7408], ["O", 0.5182, 0.5228, 0.6389], ["Sc", 0.0895, 0.6891, 0.8939], ["O", 0.6908, 0.3631, 0.6373], ["Sc", 0.3285, 0.5067, 0.8133], ["O", 0.4799, 0.537, 0.9597], ["Sc", 0.2016, 0.6952, 0.7078], ["O", 0.9366, 0.5061, 0.8002], ["O", 0.9561, 0.1204, 0.7531], ["O", 0.6545, 0.828, 0.6382], ["O", 0.1525, 0.0282, 0.7766], ["O", 0.3072, 0.1502, 0.8594], ["O", 0.0129, 0.5006, 0.638], ["O", 0.5336, 0.6676, 0.9016], ["O", 0.869, 0.7159, 0.7881], ["O", 0.1421, 0.8032, 0.737], ["O", 0.8729, 0.1996, 0.9196], ["O", 0.7762, 0.2227, 0.7969], ["Sc", 0.8927, 0.6618, 0.7253], ["Sc", 0.4753, 0.341, 0.8325], ["Sc", 0.3866, 0.211, 0.7725], ["N", 0.7668, 0.9257, 0.7956], ["Sc", 0.5844, 0.628, 0.8594], ["N", 0.9719, 0.9699, 0.9565], ["Sc", 0.6031, 0.1466, 0.8194], ["O", 0.3592, 0.3469, 0.6859], ["La", 0.5111, 0.734, 0.7334], ["O", 0.1985, 0.4893, 0.6953], ["N", 0.1811, 0.3193, 0.6412], ["O", 0.0128, 0.129, 0.8754], ["O", 0.8446, 0.3554, 0.6814], ["O", 0.0389, 0.7087, 0.6855], ["O", 0.3252, 0.1395, 0.9554], ["O", 0.86, 0.3351, 0.8564], ["Sc", 0.8925, 0.3181, 0.7187], ["Sc", 0.3572, 0.9837, 0.9402], ["O", 0.0599, 0.8572, 0.9056], ["O", 0.0265, 0.9131, 0.8295], ["Sc", 0.2919, 0.5407, 0.8766], ["O", 0.7121, 0.5178, 0.7494], ["N", 0.5093, 0.621, 0.7884], ["O", 0.8659, 0.697, 0.6372], ["O", 0.4519, 0.7017, 0.843], ["La", 0.1128, 0.1501, 0.9277], ["Sc", 0.6881, 0.6879, 0.6625], ["Sc", 0.7697, 0.3817, 0.7703], ["O", 0.5219, 0.9207, 0.7734], ["Sc", 0.1607, 0.991, 0.7319], ["N", 0.5166, 0.0868, 0.9079], ["N", 0.3969, 0.4409, 0.8561], ["O", 0.173, 0.8298, 0.9607], ["Sc", 0.5604, 0.8177, 0.8054], ["N", 0.5109, 0.9623, 0.9595], ["O", 0.58, 0.3419, 0.7918], ["Sc", 0.8882, 0.0046, 0.7097], ["N", 0.7737, 0.2995, 0.9646], ["O", 0.9595, 0.5041, 0.7397], ["Sc", 0.9795, 0.3581, 0.819], ["O", 0.9603, 0.5079, 0.9142], ["N", 0.6481, 0.4394, 0.9031], ["Sc", 0.99, 0.8087, 0.9461], ["N", 0.2918, 0.2632, 0.8077], ["Sc", 0.3527, 0.509, 0.6621], ["Sc", 0.7779, 0.4613, 0.8639], ["Sc", 0.7516, 0.0675, 0.7643], ["O", 0.8535, 0.8705, 0.6781], ["O", 0.3783, 0.0636, 0.7427], ["O", 0.0068, 0.177, 0.8175], ["Sc", 0.3195, 0.8859, 0.7691], ["O", 0.9829, 0.2194, 0.6978], ["O", 0.9314, 0.8665, 0.7356], ["Sc", 0.7881, 0.4542, 0.9354], ["N", 0.1302, 0.0682, 0.6931], ["O", 0.5187, 0.6737, 0.6855], ["Sc", 0.9528, 0.8524, 0.8688], ["O", 0.6712, 0.5346, 0.8351], ["N", 0.7506, 0.5716, 0.6913], ["N", 0.2964, 0.7359, 0.8958], ["Sc", 0.9934, 0.6993, 0.8169], ["O", 0.3468, 0.6728, 0.6396], ["O", 0.7647, 0.8365, 0.8613], ["N", 0.1491, 0.4331, 0.7872], ["O", 0.2893, 0.6953, 0.7483], ["O", 0.1808, 0.7624, 0.7985], ["N", 0.9545, 0.6663, 0.8608], ["La", 0.5742, 0.3727, 0.7078], ["Sc", 0.0215, 0.3826, 0.944], ["Sc", 0.6143, 0.5803, 0.9286], ["O", 0.5249, 0.0065, 0.6381], ["Sc", 0.4991, 0.8323, 0.6604], ["O", 0.632, 0.9976, 0.8375], ["Sc", 0.1893, 0.295, 0.7102], ["Sc", 0.1279, 0.24, 0.7793], ["Sc", 0.9848, 0.3059, 0.8839], ["Sc", 0.8336, 0.0129, 0.8347], ["La", 0.3415, 0.6414, 0.9391]]}, "definitions": "The barrier for holes is the channel's valence edge less the insulator's, and that for electrons is the insulator's conduction edge less the channel's. By our own rule, the glass's valence edge passes over one filled level for every 20 anions, which in oxides usually puts it 0.2 to 0.7 eV under the highest, and with nitrogen can put it further. Its conduction edge passes over up to as many empty levels that are spread over fewer than ten atoms.", "run_times": ["r²SCAN and HSE06 on the channel's crystal (4 atoms): 11 s on 16 vCPUs (Intel Xeon).", "melt, quench and vibrations of the glass with PET-MAD, 6 runs (106 atoms): 1,883 to 1,983 s each on 4 vCPUs (AMD EPYC).", "r²SCAN relaxation of the glass in the DFT code, 6 runs (106 atoms): 200 to 492 s each on 16 vCPUs (AMD EPYC, Intel Xeon).", "levels of the glass in the DFT code, once with HSE06 and twice with dielectric-dependent PBE0, 6 runs (106 atoms): 253 to 581 s each on 16 vCPUs (AMD EPYC, Intel Xeon).", "melt and quench of the insulator on the channel with PET-MAD, 10 runs (291 atoms): 718 to 1,603 s each on 16 vCPUs (AMD EPYC, Intel Xeon).", "r²SCAN relaxation of the stack in the DFT code, 10 runs (381 atoms): 400 to 1,155 s each on 16 vCPUs (AMD EPYC, Intel Xeon)."]}